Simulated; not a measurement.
{"series": "Grain boundaries in W (bcc): symmetric tilt about [-111]", "what_changes": "the tilt angle, which is 0° on (110)", "about": "These values are gathered from the members' own records, and the series may have further members that aren't given here. A pair of members is compared in the methods that have both. The methods disagree on it if two put it in opposite orders, each by more than any stated margin, and it's otherwise too close to tell if one is within that margin. Signs are counted likewise. A percentage is null where the mean size is within the margin. Agreement between methods doesn't show that they're right.", "quantities": [{"quantity": "the boundary's energy, in J/m²", "methods_and_checks": ["DFT at 0 K in the DFT code, on the lowest form that a search with potentials found, but for any that was set aside. r²SCAN relaxed it, and PBEsol and RPBE are single points, scaled to their own bulk volumes. The parted faces keep the boundary's repeat, with no larger reconstruction, and may keep part of the boundary. This sort missed its lab check, of clean boundaries in metals. The median of three of our higher-energy boundaries stood for a polycrystal. The energies were measured hot, and ours are at 0 K. Works of separation are unchecked."], "members": [{"member": "11.6°, Σ73 (981)[-111] symmetric tilt boundary", "r²SCAN": 1.936, "PBEsol": 1.87, "RPBE": 1.742}, {"member": "13.2°, Σ57 (871)[-111] symmetric tilt boundary", "r²SCAN": 2.052, "PBEsol": 1.982, "RPBE": 1.844}, {"member": "15.2°, Σ43 (761)[-111] symmetric tilt boundary", "r²SCAN": 2.185, "PBEsol": 2.113, "RPBE": 1.964}, {"member": "17.9°, Σ31 (651)[-111] symmetric tilt boundary", "r²SCAN": 2.353, "PBEsol": 2.272, "RPBE": 2.11}, {"member": "21.8°, Σ21 (541)[-111] symmetric tilt boundary", "r²SCAN": 2.556, "PBEsol": 2.461, "RPBE": 2.29}, {"member": "24.4°, Σ67 (972)[-111] symmetric tilt boundary", "r²SCAN": 2.621, "PBEsol": 2.528, "RPBE": 2.344}, {"member": "27.8°, Σ13 (431)[-111] symmetric tilt boundary", "r²SCAN": 2.544, "PBEsol": 2.451, "RPBE": 2.267}, {"member": "32.2°, Σ39 (752)[-111] symmetric tilt boundary", "r²SCAN": 2.73, "PBEsol": 2.636, "RPBE": 2.441}, {"member": "34.0°, Σ79 (10 7 3)[-111] symmetric tilt boundary", "r²SCAN": 2.726, "PBEsol": 2.632, "RPBE": 2.438}, {"member": "38.2°, Σ7 (321)[-111] symmetric tilt boundary", "r²SCAN": 2.531, "PBEsol": 2.425, "RPBE": 2.248}, {"member": "43.6°, Σ49 (853)[-111] symmetric tilt boundary", "r²SCAN": 2.48, "PBEsol": 2.373, "RPBE": 2.208}, {"member": "46.8°, Σ19 (532)[-111] symmetric tilt boundary", "r²SCAN": 2.298, "PBEsol": 2.2, "RPBE": 2.046}, {"member": "50.6°, Σ37 (743)[-111] symmetric tilt boundary", "note": "The grains are distorted even in their middles (an atom's neighbours lie up to 0.17 Å from their places), so the two boundaries interact. ", "r²SCAN": 2.047, "PBEsol": 1.944, "RPBE": 1.816}, {"member": "52.7°, Σ61 (954)[-111] symmetric tilt boundary", "r²SCAN": 1.927, "PBEsol": 1.826, "RPBE": 1.71}, {"member": "60.0°, Σ3 (112)[1-10] symmetric tilt boundary", "r²SCAN": 0.831, "PBEsol": 0.744, "RPBE": 0.708}], "agreement": {"margin": 0.02, "all methods": {"on_each_member's_sign": {"agree": 15, "disagree": 0}, "on_each_pair's_order": {"agree": 100, "disagree": 0, "too_close_to_tell": 5}}, "PBEsol against r²SCAN": {"on_each_member's_sign": {"agree": 15, "disagree": 0}, "on_each_pair's_order": {"agree": 100, "disagree": 0, "too_close_to_tell": 5}, "mean_difference": -0.0907, "mean_absolute_difference_as_percent_of_the_mean_size": 4.0, "mean_absolute_difference_in_changes_between_members_as_percent_of_their_mean_size": 3.0}, "RPBE against r²SCAN": {"on_each_member's_sign": {"agree": 15, "disagree": 0}, "on_each_pair's_order": {"agree": 100, "disagree": 0, "too_close_to_tell": 5}, "mean_difference": -0.243, "mean_absolute_difference_as_percent_of_the_mean_size": 10.8, "mean_absolute_difference_in_changes_between_members_as_percent_of_their_mean_size": 10.1}}}, {"quantity": "the work of separation, in J/m²", "methods_and_checks": ["DFT at 0 K in the DFT code, on the lowest form that a search with potentials found, but for any that was set aside. r²SCAN relaxed it, and PBEsol and RPBE are single points, scaled to their own bulk volumes. The parted faces keep the boundary's repeat, with no larger reconstruction, and may keep part of the boundary. This sort missed its lab check, of clean boundaries in metals. The median of three of our higher-energy boundaries stood for a polycrystal. The energies were measured hot, and ours are at 0 K. Works of separation are unchecked."], "members": [{"member": "11.6°, Σ73 (981)[-111] symmetric tilt boundary", "r²SCAN": 5.39, "PBEsol": 5.53, "RPBE": 4.66}, {"member": "13.2°, Σ57 (871)[-111] symmetric tilt boundary", "r²SCAN": 5.31, "PBEsol": 5.46, "RPBE": 4.61}, {"member": "15.2°, Σ43 (761)[-111] symmetric tilt boundary", "r²SCAN": 5.21, "PBEsol": 5.37, "RPBE": 4.51}, {"member": "17.9°, Σ31 (651)[-111] symmetric tilt boundary", "r²SCAN": 5.09, "PBEsol": 5.26, "RPBE": 4.41}, {"member": "21.8°, Σ21 (541)[-111] symmetric tilt boundary", "r²SCAN": 4.93, "PBEsol": 5.11, "RPBE": 4.26}, {"member": "24.4°, Σ67 (972)[-111] symmetric tilt boundary", "r²SCAN": 4.88, "PBEsol": 5.06, "RPBE": 4.23}, {"member": "27.8°, Σ13 (431)[-111] symmetric tilt boundary", "r²SCAN": 5.02, "PBEsol": 5.19, "RPBE": 4.35}, {"member": "32.2°, Σ39 (752)[-111] symmetric tilt boundary", "r²SCAN": 4.85, "PBEsol": 5.04, "RPBE": 4.2}, {"member": "34.0°, Σ79 (10 7 3)[-111] symmetric tilt boundary", "r²SCAN": 4.85, "PBEsol": 5.03, "RPBE": 4.19}, {"member": "38.2°, Σ7 (321)[-111] symmetric tilt boundary", "r²SCAN": 5.1, "PBEsol": 5.28, "RPBE": 4.42}, {"member": "43.6°, Σ49 (853)[-111] symmetric tilt boundary", "r²SCAN": 5.12, "PBEsol": 5.31, "RPBE": 4.44}, {"member": "46.8°, Σ19 (532)[-111] symmetric tilt boundary", "r²SCAN": 5.32, "PBEsol": 5.51, "RPBE": 4.62}, {"member": "50.6°, Σ37 (743)[-111] symmetric tilt boundary", "note": "The grains are distorted even in their middles (an atom's neighbours lie up to 0.17 Å from their places), so the two boundaries interact. ", "r²SCAN": 5.57, "PBEsol": 5.76, "RPBE": 4.85}, {"member": "52.7°, Σ61 (954)[-111] symmetric tilt boundary", "r²SCAN": 5.7, "PBEsol": 5.89, "RPBE": 4.96}, {"member": "60.0°, Σ3 (112)[1-10] symmetric tilt boundary", "r²SCAN": 6.65, "PBEsol": 6.84, "RPBE": 5.84}], "agreement": {"margin": 0.04, "all methods": {"on_each_member's_sign": {"agree": 15, "disagree": 0}, "on_each_pair's_order": {"agree": 96, "disagree": 0, "too_close_to_tell": 9}}, "PBEsol against r²SCAN": {"on_each_member's_sign": {"agree": 15, "disagree": 0}, "on_each_pair's_order": {"agree": 97, "disagree": 0, "too_close_to_tell": 8}, "mean_difference": 0.177, "mean_absolute_difference_as_percent_of_the_mean_size": 3.4, "mean_absolute_difference_in_changes_between_members_as_percent_of_their_mean_size": 3.7}, "RPBE against r²SCAN": {"on_each_member's_sign": {"agree": 15, "disagree": 0}, "on_each_pair's_order": {"agree": 96, "disagree": 0, "too_close_to_tell": 9}, "mean_difference": -0.696, "mean_absolute_difference_as_percent_of_the_mean_size": 13.2, "mean_absolute_difference_in_changes_between_members_as_percent_of_their_mean_size": 9.7}}}, {"quantity": "the excess volume, in Å³/Å²", "methods_and_checks": ["DFT at 0 K in the DFT code, on the lowest form that a search with potentials found, but for any that was set aside. r²SCAN relaxed it, and PBEsol and RPBE are single points, scaled to their own bulk volumes. The parted faces keep the boundary's repeat, with no larger reconstruction, and may keep part of the boundary. This sort missed its lab check, of clean boundaries in metals. The median of three of our higher-energy boundaries stood for a polycrystal. The energies were measured hot, and ours are at 0 K. Works of separation are unchecked."], "members": [{"member": "11.6°, Σ73 (981)[-111] symmetric tilt boundary", "r²SCAN": 0.16}, {"member": "13.2°, Σ57 (871)[-111] symmetric tilt boundary", "r²SCAN": 0.21}, {"member": "15.2°, Σ43 (761)[-111] symmetric tilt boundary", "r²SCAN": 0.18}, {"member": "17.9°, Σ31 (651)[-111] symmetric tilt boundary", "r²SCAN": 0.26}, {"member": "21.8°, Σ21 (541)[-111] symmetric tilt boundary", "r²SCAN": 0.22}, {"member": "24.4°, Σ67 (972)[-111] symmetric tilt boundary", "r²SCAN": 0.3}, {"member": "27.8°, Σ13 (431)[-111] symmetric tilt boundary", "r²SCAN": 0.31}, {"member": "32.2°, Σ39 (752)[-111] symmetric tilt boundary", "r²SCAN": 0.32}, {"member": "34.0°, Σ79 (10 7 3)[-111] symmetric tilt boundary", "r²SCAN": 0.32}, {"member": "38.2°, Σ7 (321)[-111] symmetric tilt boundary", "r²SCAN": 0.29}, {"member": "43.6°, Σ49 (853)[-111] symmetric tilt boundary", "r²SCAN": 0.26}, {"member": "46.8°, Σ19 (532)[-111] symmetric tilt boundary", "r²SCAN": 0.25}, {"member": "50.6°, Σ37 (743)[-111] symmetric tilt boundary", "note": "The grains are distorted even in their middles (an atom's neighbours lie up to 0.17 Å from their places), so the two boundaries interact. ", "r²SCAN": 0.18}, {"member": "52.7°, Σ61 (954)[-111] symmetric tilt boundary", "r²SCAN": 0.17}, {"member": "60.0°, Σ3 (112)[1-10] symmetric tilt boundary", "r²SCAN": 0.09}]}]}